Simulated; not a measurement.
{"formula": "BaAg2Cl6", "space_group": "Immm", "property": "optical response and colour of a metal", "method": {"name": "r²SCAN+rVV10", "program": "dft", "known_error": "In our tests on 21 metals, its reflectance near 633 nm missed the measured one by 4 percentage points in the median, but by 19 to 28 in copper, TiN and AuAl₂, and in an earlier test by 38 in VN."}, "notes": ["The spectrum is that of independent particles, without local fields or spin–orbit coupling. The free electrons' damping isn't calculated, but taken as 0.1 eV. The transitions between bands are smeared by 0.1 eV, and their lifetimes, which would smooth peaks and dips, are left out.", "A reflectance is a flat surface's at normal incidence, and the colour is that of its mirror reflection in daylight. They and ε are means over polarisations. The film is free-standing and has that mean ε, and the sunlight is AM1.5G. The sphere is far smaller than the wavelength, and a value for a range is a mean over photon energy.", "r²SCAN+rVV10 puts the filled d bands of Ag too high, so any transitions from them begin too low, in a true metal by some tenths of an eV.", "The lowest plasmon is taken as the first energy at which ε₁ rises through zero with an ε₂ under 2, or under 5 if that zero is sharp. The strongest peak of energy loss can lie far higher."], "caution": "The crystal's structure or ground state is in some doubt; see the notes after the results.", "values": {"unscreened_plasma_energy_of_free_electrons_eV": 2.57, "least_unscreened_plasma_energy_over_polarisations_eV": 1.68, "polarisation_of_plasmon_and_onset": "along a", "lowest_plasmon_eV": 2.42, "interband_onset_eV": null, "width_of_clear_window_above_plasmon_eV": 2.91, "reflectance_percent": {"450 nm": 14, "550 nm": 22, "633 nm": 19, "650 nm": 20}, "permittivity_at_633_nm": {"ε1": 1.7, "ε2": 1.4}, "interband_ε2": {"0.5 eV": 4.4, "0.75 eV": 3.2, "1 eV": 4.7, "1.25 eV": 2.7, "1.5 eV": 1.9, "2 eV": 1.4, "3 eV": 0.7, "5 eV": 0.08}, "colour_CIELAB": {"L*": 53, "a*": -6, "b*": 14, "C*": 15}, "sunlight_absorbed_by_an_opaque_piece_percent": 71, "daylight_through_a_10_nm_film_percent": 77, "width_of_hyperbolic_range_eV": 0.35, "absorption_of_a_small_sphere_in_water_um2_per_um3": {"400 to 700 nm": 18, "700 to 1350 nm": 22}, "mean_interband_ε2_from_800_to_2500_nm": 3.3}, "structure": {"cell": {"a": 5.212, "b": 5.654, "c": 15.888}, "sites": [["Ag", "4i", 0, 0, 0.2536], ["Ba", "2b", 0, 0.5, 0.5], ["Cl", "4i", 0, 0, 0.1032], ["Cl", "4i", 0, 0, 0.4037], ["Cl", "4j", 0.5, 0, 0.2461]], "relaxed_in": "r²SCAN+rVV10", "starting_structure": "a calculated one from the Alexandria database"}, "ground_state": {"method": "r²SCAN+rVV10", "program": "dft", "energy_above_hull_meV_per_atom": 22, "magnetic_order": "none"}, "notes_on_the_results": {"notes": ["The free electrons' plasma energy is 2.57 eV (3.4 along a, 1.7 along b and 2.4 along c). The plasmon is given for light polarised along a, where the crystal conducts best. With the transitions between bands, the lowest plasmon lies at 2.42 eV, where that polarisation's ε₁ rises through zero and ε₂, with the free electrons' part, is 0.77. By axis, the lowest plasmons are: 2.42 eV along a, 0.73 eV along b and 1.29 eV along c.", "Up to 8 eV, the mean ε₂ of the transitions between bands has local peaks of 4.7 at 1.0 eV, 3.0 at 2.4 eV, 1.1 at 5.4 eV and 1.9 at 6.2 eV. For light polarised along a, the ε₂ of the transitions between bands is already over 1 at 0.3 eV, the lowest energy that is looked at, so no onset is given. But it falls under 1 higher up. Counting only energies below 5 eV, it stays there longest from 2.29 eV, and that stretch ends at 5.33 eV. It stays under 1 from the plasmon up to 5.33 eV, which is a clear window of 2.91 eV.", "At 633 nm, by axis, ε is −1.2 + 1.8i along a, 2.1 + 0.76i along b and 4.2 + 1.8i along c. Depending on the polarisation, it reflects 40% along a, 5% along b and 14% along c, a contrast of 35 points.", "Between 0.5 and 5 eV, a small sphere of it in water absorbs with its most prominent peak at 1.68 eV, where its cross-section for each volume is 33 μm² per μm³ and ε is −3.0 + 2.0i for the polarisation that absorbs most. The sphere's plasmon needs ε₁ near −3.5 and a small ε₂.", "From 1.48 eV to 1.83 eV the crystal is hyperbolic: ε₁ is negative for one polarisation and positive for another, and in both larger in size than ε₂. The loss matters least at 1.64 eV, where ε is −3.4 + 2.2i along a, 1.5 + 0.84i along b and 2.6 + 2.0i along c. Its lower end is set by the positive ε₁, and just beyond it ε is 1.6 + 1.6i along c. Its upper end is set by the negative ε₁, and just beyond it ε is −1.7 + 1.7i along a.", "The remaining notes are on the crystal's structure and ground state.", "By the formula's charges, there are holes on its Ag or its anions, which r²SCAN+rVV10 may spread too far. So the real crystal may have moments or a gap, as most other salts with such holes do in our calculations."]}, "run_times": {"this_property": ["r²SCAN+rVV10 single point with independent-particle optics (9 atoms, 240 k-points, 120-point k-mesh for the optics, 116 bands, k·p interpolation between the k-points): 78 s on 4 vCPUs (Intel Xeon)."]}}